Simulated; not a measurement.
{"formula": "TaRuSb", "space_group": "F-43m", "property": "point defect", "of": {"defect": "Ge on Sb's site"}, "method": {"name": "HSE06 supercell at one k-point, with the atoms held where r²SCAN left them after a search in PBEsol, and corrected for its size", "program": "VASP 6.6.1, with our DFT code for the band gap and the permittivities, and pydefect 0.10.1 for the correction", "known_error": "Only two deep acceptors' levels were checked, which were 0.06 and 0.13 eV deeper than measured."}, "notes": ["Charges from +1 to −1 were calculated, in a supercell of 48 atoms whose images lie 10.7 Å apart. There, at one mean-value k-point, away from Γ, VASP relaxed six defect structures with PBEsol, and then, with r²SCAN, the best at each charge that the defect held. A relaxation stops, often at its first step in the second functional, once it is predicted to gain under 4 meV more in the first or 8 meV in the second, and that gain is counted. One that runs out of steps may have up to 50 meV left. The size correction (after Kumagai and Oba) uses a static permittivity of 30.", "This method can miss carriers that trap themselves on low-spin Co in its oxides, so it may miss one on Ru here, and a shallow level may in truth be deep.", "Only the nearest neighbours are listed, so longer bonds may be left out.", "A shallow level's depth isn't the hybrid's own, since the model takes its mass and permittivity from the study in r²SCAN."], "caution": "Some of these results are doubtful; see the notes after them.", "structure": {"cell": {"a": 6.153}, "sites": [["Ta", "4a", 0, 0, 0], ["Ru", "4c", 0.25, 0.25, 0.25], ["Sb", "4b", 0.5, 0.5, 0.5]], "relaxed_in": "r²SCAN", "starting_structure": "a calculated one from the Materials Project"}, "values": {"host_band_gap_eV": 1.29, "stable_charges": [0, -1], "transition_levels": [{"charges": "0/-1", "above_valence_band_eV": 0.01, "below_conduction_band_eV": 1.28, "kind": "shallow acceptor"}]}, "ground_state": {"method": "r²SCAN", "program": "our DFT code", "energy_above_hull_meV_per_atom": 0, "magnetic_order": "none"}, "notes_on_the_results": {"notes": ["VASP then ran HSE06 on two of the defect's structures and on the perfect cell, with the atoms held. Those are the states that were stable in r²SCAN or might become so, and the hybrid hasn't tested any other charge. The valence-band top is the perfect cell's highest level, moved by r²SCAN's step from its k-point to the true top, and the gap of 1.3 eV is HSE06's by our DFT code. These values leave out spin–orbit coupling, which narrows the ground state's gap by 0.03 eV.", "As the Fermi level rises through the gap, the defect's charge goes from 0 to −1. (0/−1) is shallow: no deeper state of its hole was found, and a hydrogen-like model with a calculated band mass of 0.73 free-electron masses binds it by roughly 0.011 eV. No positive state was found to be stable in the gap.", "Counting from the valence-band top, the study from r²SCAN's energies, in the same gap, has (0/−1) shallow, about 0.011 eV from the valence-band top by a hydrogen-like model.", "At a charge of −1, it has 4 Ru at 2.63 Å and 6 Ta at 3.02 Å, where Sb had 4 Ru at 2.66 Å and 6 Ta at 3.08 Å.", "In HSE06 some of the charge is in a band at a charge of 0, so that state is left out.", "These further numbers aren't settled. A state at a charge of 0 isn't counted, since some of the charge is in a band. If it is counted, then by HSE06's own states, at 0 and −1, (0/−1) lies 0.10 eV inside the valence band. The energy of so spread a hole depends on the cell. At its one k-point, the perfect crystal's highest filled level lies 0.39 eV below the valence-band top, and the hole gains up to 0.14 eV by exchange with itself.", "The remaining notes are on the crystal's structure and ground state.", "Without spin–orbit coupling, a narrow gap in r²SCAN of a compound of Sb, Te, Hg or Tl can be too wide as well as too narrow."]}, "run_times": {"this_property": ["Our DFT code, r²SCAN single point (3 atoms, 6×6×6 k-mesh): 5 s on 4 vCPUs (AMD EPYC).", "Our DFT code, HSE06 single point with band energies (3 atoms, 6×6×6 k-mesh, bands at 3 k-points): 19 s on 16 vCPUs (AMD EPYC).", "Our DFT code, r²SCAN single point with band energies (3 atoms, 7×7×7 k-mesh, bands at 4 k-points): 5 s on 4 vCPUs (AMD EPYC).", "Our DFT code, r²SCAN DFPT Γ-point phonons, permittivity and Born charges with their ground state (3 atoms, 6×6×6 k-mesh, further k-points of its own for the field's response): 13 s on 4 vCPUs (AMD EPYC).", "pydefect, finite-size charge corrections, 6 runs: 2 to 3 s each on 4 vCPUs (Intel Xeon), summing to 13 s.", "Its runs, timed or not, include those on the perfect crystal, and the semilocal search for the defect's structures."]}}